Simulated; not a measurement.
{"formula": "Rb3Sb2Br9", "space_group": "P-3m1", "property": "electric field gradients and quadrupole couplings", "method": {"name": "r²SCAN+rVV10", "program": "dft", "known_error": "In our tests on 74 crystals, 83 quadrupole couplings of various elements lay typically 10% from the measured ones, and within 25% four times in five, though small ones can be far off."}, "notes": ["The gradients are for atoms at rest. Vzz is the tensor's principal value of largest size. A coupling is the size of eQVzz/h, for the isotope's tabulated quadrupole moment Q (Stone, IAEA, INDC(NDS)-0833, 2021). A site's number counts its element's sites in the structure's order.", "Spin–orbit coupling is left out, which can move the gradients at and beside Sb. In our tests it moved some heavy elements' by next to nothing, and Bi's in Bi₂Se₃ by over half.", "The remaining notes are on the crystal's structure and ground state.", "A real form can lie above another if it is made at high pressure or temperature. DFT can also misrank two forms, as r²SCAN puts rutile above anatase, and hcp Co above bcc.", "The gap of a halide in r²SCAN+rVV10 is typically 25 to 35% too narrow, by our tests.", "With spin–orbit coupling a gap in r²SCAN+rVV10 is usually too narrow, so it needn't be nearer the real one than the gap without."], "caution": "The crystal's structure or ground state is in some doubt; see the notes after the results.", "structure": {"cell": {"a": 7.736, "c": 9.597}, "sites": [["Rb", "1a", 0, 0, 0], ["Rb", "2d", "1/3", "2/3", 0.3329], ["Sb", "2d", "1/3", "2/3", 0.8072], ["Br", "3e", 0.5, 0, 0], ["Br", "6i", 0.1658, 0.8342, 0.6582]], "relaxed_in": "r²SCAN+rVV10", "starting_structure": "a calculated one from the Materials Project"}, "values": {"sites": {"Rb1": {"Vzz_1e21_V_per_m2": 0.25, "asymmetry": 0.0, "isotope": "87Rb", "quadrupole_coupling_size_MHz": 0.814, "highest_NQR_line_MHz": 0.407}, "Rb2": {"Vzz_1e21_V_per_m2": 0.103, "asymmetry": 0.0, "isotope": "87Rb", "quadrupole_coupling_size_MHz": 0.334, "highest_NQR_line_MHz": 0.167}, "Sb": {"Vzz_1e21_V_per_m2": -3.75, "asymmetry": 0.0, "isotope": "121Sb", "quadrupole_coupling_size_MHz": 49.2, "highest_NQR_line_MHz": 14.8}, "Br1": {"Vzz_1e21_V_per_m2": 26.5, "asymmetry": 0.04, "Vzz_axis": "towards a neighbouring Sb", "isotope": "79Br", "quadrupole_coupling_size_MHz": 198, "highest_NQR_line_MHz": 98.9}, "Br2": {"Vzz_1e21_V_per_m2": 29.8, "asymmetry": 0.01, "Vzz_axis": "towards a neighbouring Sb", "isotope": "79Br", "quadrupole_coupling_size_MHz": 223, "highest_NQR_line_MHz": 111}}}, "ground_state": {"method": "r²SCAN+rVV10", "program": "dft", "energy_above_hull_meV_per_atom": 14, "magnetic_order": "none"}, "notes_on_the_results": {"notes": ["By Löwdin's projections, Br1's p orbital along the axis of Vzz holds 1.63 electrons, and the two across it 1.94 each on average; Br2's p orbital along the axis of Vzz holds 1.59 electrons, and the two across it 1.93 each on average. These counts move charge from anions to cations, so they compare only between sites with like neighbours, and to about 0.03 electron. In our tests such counts followed large changes of a gradient, but not always those of about 10%.", "The remaining notes are on the crystal's structure and ground state.", "The crystal lies 14 meV per atom above another structure of this formula, one from the Materials Project in space group P2_1/c."]}, "run_times": {"this_property": ["r²SCAN+rVV10 single point with electric field gradients (14 atoms, 100 k-points): 23 s on 4 vCPUs (AMD EPYC).", "r²SCAN+rVV10 single point (14 atoms, 100 k-points): 28 s on 4 vCPUs (AMD EPYC).", "Together these used 3.4 vCPU-minutes."]}}